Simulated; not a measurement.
{"formula": "NaCu2SnF8", "space_group": "Cmmm", "property": "magnetic ground state among collinear orders", "method": {"name": "r²SCAN+U (U = 3 eV on Cu)", "program": "dft", "known_error": "It can choose the wrong order, or give one to a crystal that really has none, and on three antiferromagnets of divalent Cu in our tests, r²SCAN with a U made the strongest coupling 1.3 to 1.9 times the measured one. Its competing phases and elements may have used any of our builds. Put on one zero, their energies agreed within 0.13 meV per atom in nine of ten, but about one magnetic run in fifty ended in another state."}, "notes": ["The moments are spins alone, and a site's is that within a sphere whose radius is about 0.4 of its atom's shortest bond.", "A label such as F1 counts that element's sites, in the structure's order.", "The values with spin–orbit coupling rest on a further run, with no atom moved and the spins started along c. All the others leave it out."], "caution": "Some of these results are doubtful; see the notes after them.", "structure": {"cell": {"a": 6.753, "b": 7.211, "c": 6.533}, "sites": [["Na", "2a", 0, 0, 0], ["Cu", "4l", 0, 0.5, 0.2365], ["Sn", "2d", 0, 0, 0.5], ["F", "4g", 0.3162, 0, 0], ["F", "4h", 0.3015, 0, 0.5], ["F", "8n", 0, 0.1883, 0.284]], "relaxed_in": "r²SCAN+U (U = 3 eV on Cu)", "starting_structure": "a calculated one from the Alexandria database"}, "values": {"magnetic_order": "ferromagnetic", "kind_of_order_is_decided_in_this_method": false, "net_moment_μB_per_formula_unit": 1.0, "magnetisation_T": 0.073, "site_moments_μB": {"Cu": 0.42, "F1": 0.06}, "spin_polarisation_at_fermi_level_percent": -100, "whole_band_gap_of_the_insulating_spin_eV": 2.91, "with_spin_orbit": {"sizes_of_spin_moments_μB": {"Cu": 0.42}, "net_spin_moment_μB_per_formula_unit": 0.99}, "without_it_on_the_same_k_points": {"sizes_of_spin_moments_μB": {"Cu": 0.42}, "net_spin_moment_μB_per_formula_unit": 1.0}, "list_of_orders": [{"order": "parallel spins", "energy_meV_per_magnetic_atom": 0}, {"order": "spins opposed in none of the Cu–Cu pairs at 3.09 Å, none at 3.44 Å and all at 4.94 Å", "energy_meV_per_magnetic_atom": 0.2}, {"order": "spins opposed in none of the Cu–Cu pairs at 3.09 Å, none at 3.44 Å and half at 4.94 Å", "energy_meV_per_magnetic_atom": 0.2}, {"order": "spins opposed in all of the Cu–Cu pairs at 3.09 Å, none at 3.44 Å and half at 4.94 Å", "energy_meV_per_magnetic_atom": 8.5}]}, "ground_state": {"method": "r²SCAN+U", "program": "dft", "energy_above_hull_meV_per_atom": 86}, "notes_on_the_results": {"notes": ["By their coarse meshes of k-points, the list's energies can be several meV off.", "The polarisation is averaged over about 0.1 eV, and is negative since it favours the minority spin.", "The lowest calculated mixture of competing phases rests on the fitted energy of Cu, with which that metal's compounds are usually off by 0.1 eV for each of its atoms, and seldom by over 0.3. Alloys and other metal-rich compounds of Cu are left out in r²SCAN+U, and one of them might lower the mixture.", "The magnetic order is undecided, since the lowest states are too close to rank with confidence. One of them has opposed spins and no net moment, and the values are for another.", "This is the lowest state found from 13 collinear starts. The list's distances and energies, per Cu, are from rougher runs with fewer k-points, on the structure relaxed from parallel spins. With the full k-points, and relaxed only where that promised a gain, the best other state lies 0.1 meV per Cu higher. The list leaves out further states, from +8.7 up.", "The electrons with a U may settle in several states, and this is the lowest that a search found in this cell.", "The ground state's Fermi level lies about 0.1 eV above a gap of about 1.5 eV, with 1 electron between them for every 12 atoms, and about 0.3 eV below a gap of about 0.6 eV, with 1 hole between them for every 12 atoms. It is a half-metal, with its gap in the majority spin.", "The crystal comes out as a metal with its U, which suits insulators: a U favours moments, and an order of charges or orbitals that would open a gap can be missed."]}}